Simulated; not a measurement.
{"formula": "MgRh2Ir", "space_group": "Imm2", "property": "electric field gradients and quadrupole couplings", "method": {"name": "r²SCAN", "program": "dft", "known_error": "These runs use's own PAW data, which differ from the ground state's."}, "notes": ["The gradients are for atoms at rest. Vzz is the tensor's principal value of largest size. A coupling is the size of eQVzz/h, for the isotope's tabulated quadrupole moment Q (Stone, IAEA, INDC(NDS)-0833, 2021).", "Spin–orbit coupling is left out, which can move the gradients at and beside Ir. In our tests it moved some heavy elements' by next to nothing, and Bi's in Bi₂Se₃ by over half."], "caution": "Some of these results are doubtful; see the notes after them.", "values": {"sites": {"Mg": {"Vzz_1e21_V_per_m2": 1.56, "asymmetry": 0.11, "isotope": "25Mg", "quadrupole_coupling_size_MHz": 7.49, "highest_NQR_line_MHz": 2.24}, "Rh": {"Vzz_1e21_V_per_m2": 2.18, "asymmetry": 0.22}, "Ir": {"Vzz_1e21_V_per_m2": 3.2, "asymmetry": 0.68, "Vzz_axis": "along c", "isotope": "191Ir", "quadrupole_coupling_size_MHz": 63.2, "highest_NQR_line_MHz": 34.0}}}, "structure": {"cell": {"a": 2.746, "b": 8.715, "c": 4.752}, "sites": [["Mg", "2a", 0, 0, 0], ["Rh", "4d", 0, 0.2449, 0.3238], ["Ir", "2b", 0, 0.5, 0.0134]], "relaxed_in": "r²SCAN", "starting_structure": "a calculated one from the Open Quantum Materials Database"}, "ground_state": {"method": "r²SCAN", "program": "dft", "energy_above_hull_meV_per_atom": 7, "magnetic_order": "none"}, "notes_on_the_results": {"notes": ["By Löwdin's projections in the DFT code, Ir's d orbitals hold 8.11 electrons, and dxy + dx²−y² − (dxz + dyz)/2 − dz² is −0.36, with z along the axis of Vzz. These counts move charge from anions to cations, so they compare only between sites with like neighbours, and to about 0.03 electron. A positive imbalance makes Vzz more positive, but uneven p orbitals, which aren't counted, often outweigh it.", "The gradient at Ir is less sure than the known error says.", "At Mg and Rh, a coarser mesh of k-points may change the gradient by up to a quarter, or by 0.04 × 10²¹ V/m² where it is small."]}, "run_times": {"this_property": ["r²SCAN single point with electric field gradients (4 atoms, 18,432 k-points): 2.2 min on 4 vCPUs (Intel Xeon).", "r²SCAN single point with electric field gradients on a coarser k-mesh as a check (4 atoms, 7,680 k-points): 80 s on 4 vCPUs (Intel Xeon).", "r²SCAN single point (4 atoms, 3,888 k-points): 43 s on 4 vCPUs (AMD EPYC).", "Together these used 17 vCPU-minutes."]}}